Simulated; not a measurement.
{"property": "migration barrier, by several methods", "host": "Sc2O3", "host_structure": "bixbyite", "defect": "interstitial Cu", "charge": 2, "unpaired_electrons": 1, "definition": "The highest point of the lowest path that was found on which the guest can travel without end in at least one direction, counted from the defect's lowest form (a form is a relaxed local minimum), at a fixed charge and spin. As for diffusion in equilibrium, the path needn't pass through that form, though a guest that starts there has to get out of it first. The guest may take a host atom's site while that atom stays beside it (within 3.3 Å for the lowest form, unless the path has a lower one, and about 4.7 Å on the way, or 0.3 Å more in the larger cell). It leaves out the energy to form the defect, and any trapping at others. That path is r²SCAN's, for travel in all three dimensions. A rough first look in r²SCAN tried the charges +2, +1 and 0. This one was taken as the lowest of those over part of the gap. It needn't be the stable one at a given Fermi level.", "in_every_method": "The structures are r²SCAN's, in fixed supercells on the host's r²SCAN lattice, and the other methods' values are at those. A method shares the doubts of those that it builds on. There is no zero-point, thermal or spin–orbit term, and the two functionals have no added dispersion term. The number of unpaired electrons is held. A charged cell has a uniform background, and no correction, which would nearly cancel in a barrier.", "check_against_measurements": "The only measured barriers of interstitials in oxides were of H, Li and He in TiO₂, SnO₂ and In₂O₃. The methods agreed far better with each other than with those. The search can miss a lower form or path, which no later method would mend, and a measured barrier can include trapping or be along a harder direction.", "methods": [{"method": "r²SCAN", "program": "dft", "how": "Plane-wave PAW DFT, on the host's r²SCAN lattice, with the supercell fixed and all atoms free. Forms were relaxed from many starts and joined by climbing-image elastic bands, in r²SCAN at 420 eV, in 80 sites with one mean-value k-point. The search then went on from its low forms and hops in 320 sites with the Γ point. In all it took 119 relaxations and 48 bands in r²SCAN. r²SCAN's barrier is from single points on the deciding structures, at 520 eV with one mean-value k-point. Those runs were made earlier, and aren't among the times below.", "known_error": "It missed 5 measured barriers in oxides by 0.42 eV on average (at worst 1.16 too low).", "barrier_eV": 0.68}, {"method": "HSE06", "program": "dft", "how": "r²SCAN's value, plus the change from r²SCAN to HSE06 in self-consistent single points, in 80 sites at 520 eV with one mean-value k-point.", "known_error": "It missed 5 measured barriers in oxides by 0.44 eV on average (at worst 1.17 too low).", "barrier_eV": 0.79}, {"method": "RPA+ on r²SCAN's orbitals", "program": "dft", "how": "r²SCAN's value, plus the change from r²SCAN to exact exchange with random-phase correlation and a local short-range correction, evaluated once on r²SCAN's orbitals. That is for the whole cell of 80 sites at 500 eV, without the cores' correlation, at the one k-point (½, ½, 0).", "known_error": "It missed 5 measured barriers in oxides by 0.47 eV on average (at worst 1.16 too low). Another k-point moved its change by up to 0.24 eV in a test with a small gap, and by 0.03 or less in four others.", "barrier_eV": 0.76, "each_run_with_its_scf": ["25.1 minutes on 32 vCPUs, with 26 GiB", "22.5 minutes on 32 vCPUs, with 26 GiB"]}, {"method": "RPA+ on HSE06's orbitals", "program": "dft", "how": "HSE06's value, plus the change from HSE06 to exact exchange with random-phase correlation and a local short-range correction, evaluated once on HSE06's orbitals. That is for the whole cell of 80 sites at 500 eV, without the cores' correlation, at the one k-point (½, ½, 0).", "known_error": "It missed 5 measured barriers in oxides by 0.47 eV on average (at worst 1.16 too low). Other k-points moved its change by up to 0.05 eV in five hops in Si and Ge.", "barrier_eV": 0.78, "each_run_with_its_scf": ["29.8 minutes on 32 vCPUs, with 29 GiB", "36.4 minutes on 32 vCPUs, with 29 GiB"]}, {"method": "CCSD(T) embedded in RPA+", "program": "dft", "how": "The value in RPA+ on HSE06's orbitals, plus the change when coupled cluster with singles, doubles and perturbative triples replaces it for a region around the defect, in the same cell and at the same k-point. It keeps about 8 to 11 virtual natural orbitals for each occupied one, with an MP2 correction for more. The rest of the crystal stays in RPA+.", "known_error": "It missed 5 measured barriers in oxides by 0.46 eV on average (at worst 1.13 too low). A larger region or more virtual orbitals moved it by up to 0.03 eV in five simple closed-shell hops.", "why_null": "It wasn't run, since a region of whole shells, with all the nearest neighbours of the atoms that change, would have over about 33 occupied orbitals, the limit that was set for these machines' memory.", "barrier_eV": null}], "structures": {"about": "r²SCAN's places in the smaller cell, in Å, of the atoms near the change, at the minimum and then at the saddle, where like atoms are paired by nearness. The saddle needn't lie beside the minimum, so the arrows needn't show a single hop, and an atom's periodic image may be nearer to the guest than the place that is shown.", "unit_cell_ang": [[9.835, 0.0, 0.0], [0.0, 9.835, 0.0], [0.0, 0.0, 9.835]], "supercell_ang": [[0.0, 9.835, 0.0], [9.835, 0.0, 0.0], [0.0, 0.0, -9.835]], "atoms": ["Cu 0.00 0.00 0.00 → -1.81 1.77 -0.79", "O -3.43 1.17 -1.07 → -3.46 1.06 -0.99", "O -1.06 3.42 -1.17 → -1.02 3.38 -1.21", "O -1.37 1.14 0.94 → -1.54 1.16 0.96", "O 1.37 -1.14 -0.94 → 1.50 -1.15 -1.07", "O 0.96 1.40 -1.11 → 1.08 1.54 -1.14", "O -0.95 -1.40 1.11 → -1.08 -1.54 1.18", "O -1.22 -1.07 -1.54 → -1.19 -1.08 -1.52", "O 1.22 1.07 1.54 → 1.17 1.10 1.55", "Sc -2.46 2.46 -2.46 → -2.67 2.71 -2.89", "Sc 0.03 2.63 0.36 → 0.23 2.55 0.45", "Sc -2.61 -0.37 -0.04 → -2.52 -0.58 0.04", "Sc 0.31 -0.04 -2.61 → 0.32 0.01 -2.44", "Sc -0.31 0.04 2.61 → -0.33 -0.03 2.47", "Sc 2.61 0.37 0.04 → 2.47 0.34 0.00", "Sc -0.03 -2.63 -0.36 → 0.01 -2.47 -0.36", "O -1.18 1.07 -3.43 → -1.27 1.18 -3.33", "O -3.75 3.85 -1.52 → -3.75 3.83 -1.54", "Sc -2.48 4.56 -0.01 → -2.45 4.59 0.01", "O -1.17 3.87 1.52 → -1.12 3.84 1.50", "O -3.84 3.40 1.16 → -3.83 3.39 1.16", "Sc -4.92 2.49 -0.36 → -4.97 2.48 -0.33"]}, "run_times": ["r²SCAN single point, in the DFT code, 2 runs (81 atoms): 18 to 19 s each on 16 vCPUs (AMD EPYC).", "HSE06 single point, in the DFT code, 2 runs (81 atoms): 101 to 130 s each on 16 vCPUs (AMD EPYC).", "RPA+ single point on r²SCAN's orbitals, in the DFT code, 2 runs (81 atoms): 1,351 to 1,506 s each on 32 vCPUs (AMD EPYC).", "RPA+ single point on HSE06's orbitals, in the DFT code, 2 runs (81 atoms): 1,787 to 2,185 s each on 32 vCPUs (AMD EPYC)."]}